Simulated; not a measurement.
{"formula": "FeNb2O6", "space_group": "Pbcn", "property": "a calculation that gave no result", "of": {"calculation": "the dielectric response"}, "method": {"name": "the dielectric response, for the crystal as relaxed in r²SCAN+U (U = 2.5 eV on Fe)", "program": "dft"}, "notes": ["Perturbation theory here doesn't take r²SCAN+U with spin. So this calculation moves atoms for the vibrations and the Born charges, and takes the electronic permittivity from HSE06, or failing that from PBEsol. It also repeats the whole in PBEsol, for comparison.", "The remaining notes are on the crystal's structure and ground state.", "In our tests on oxides, the gap in r²SCAN with a U missed measured ones by 0.5 eV on average, and was about as often too wide as too narrow.", "r²SCAN+U can choose the wrong magnetic order, or give one to a crystal that really has none."], "caution": "The crystal's structure or ground state is in some doubt; see the notes after the results.", "structure": {"cell": {"a": 14.284, "b": 5.765, "c": 5.051}, "sites": [["Fe", "4c", 0, 0.168, 0.25], ["Nb", "8d", 0.1607, 0.3171, 0.7453], ["O", "8d", 0.0807, 0.1155, 0.8985], ["O", "8d", 0.0966, 0.3987, 0.4234], ["O", "8d", 0.2444, 0.3736, 0.0724]], "relaxed_in": "r²SCAN+U (U = 2.5 eV on Fe)", "starting_structure": "a measured one from the Crystallography Open Database"}, "ground_state": {"method": "r²SCAN+U", "program": "dft", "energy_above_hull_meV_per_atom": 0, "magnetic_order": "antiferromagnetic", "kind_of_order_is_decided_in_this_method": false}, "notes_on_the_results": {"notes": ["With an atom moved, the magnetic atoms' orbitals changed their filling, so the response couldn't be followed.", "The remaining notes are on the crystal's structure and ground state.", "The magnetic order is undecided, since the lowest states are too close to rank with confidence.", "The gap depends on the order: in r²SCAN+U and on the same k-points, another state, with a net moment of 4.0 μB per formula unit, has a gap that is 0.11 eV narrower."]}, "run_times": {"this_calculation": ["r²SCAN+U single point with Berry-phase polarisation, 10 runs (36 atoms, 60 k-points, spin-polarised): 2.7 to 13 min each on 16 vCPUs (AMD EPYC), summing to 92 min."]}}